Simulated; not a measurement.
{"formula": "K2CAsPO7", "space_group": "P2_1/m", "property": "effective masses", "method": {"name": "r²SCAN without spin–orbit coupling or phonons, as the bare bands' conductivity masses, averaged over each edge's carriers at 300 K", "program": "The DFT code and BoltzTraP2 26.3.1", "known_error": "In our tests against HSE06 with spin–orbit coupling, r²SCAN's mean masses were 8% off for the electrons of 12 semiconductors and 13% off for the holes of nine, which were mostly too light."}, "notes": ["A carrier's mass is the harmonic mean over directions.", "The distance to the next band is the least at one k-point, among the states within 0.1 eV of the edge.", "Values are capped at 50 mₑ. A heavier mass is only rough, and the interpolation's noise can make it far too light.", "Coordinates of k are in the reciprocal axes of the conventional cell.", "The remaining notes are on the crystal's structure and ground state.", "The gap in r²SCAN is typically 20 to 30% too narrow, by our tests."], "caution": "Some of these results are doubtful; see the notes after them.", "structure": {"cell": {"a": 6.183, "b": 6.698, "c": 9.809, "beta": 96.39}, "sites": [["K", "4f", 0.2191, 0.0081, 0.2708], ["C", "2e", 0.2464, 0.25, 0.6053], ["As", "2e", 0.3591, 0.25, 0.8709], ["P", "2e", 0.7174, 0.25, 0.096], ["O", "2e", 0.0721, 0.25, 0.661], ["O", "2e", 0.2721, 0.25, 0.4823], ["O", "2e", 0.4337, 0.25, 0.6964], ["O", "2e", 0.65, 0.25, 0.9311], ["O", "2e", 0.9601, 0.25, 0.1182], ["O", "4f", 0.3943, 0.565, 0.8489]], "relaxed_in": "r²SCAN", "starting_structure": "a calculated one from the Materials Project"}, "values": {"electron_mass_mₑ": 1.4, "electron_masses_by_direction_mₑ": {"along b": 0.49, "at 2° from [101]": 7.0, "at 26° from a": 30}, "electron_density_of_states_mass_mₑ": 7.0, "effective_density_of_conduction_states_at_300_K_per_cm3": 4.7e+20, "conduction_bottom_at": "near k = (0, 0.44, 0.44)", "distance_to_the_next_conduction_band_eV": 0.0, "hole_mass_mₑ": 1.2, "hole_masses_by_direction_mₑ": {"along b": 0.4, "along a": "over 50", "normal to the ab plane": "over 50"}, "hole_density_of_states_mass_mₑ": 9.7, "effective_density_of_valence_states_at_300_K_per_cm3": 7.6e+20, "valence_top_at": "zone-boundary point k = (0.5, 0.5, −0.5)", "distance_to_the_next_valence_band_eV": 0.0}, "ground_state": {"method": "r²SCAN", "program": "dft", "energy_above_hull_meV_per_atom": 34, "magnetic_order": "none"}, "notes_on_the_results": {"notes": ["Holes, whose edge lies at the zone-boundary point k = (0.5, 0.5, −0.5): 0.40 mₑ along b, 180 along a and over 310 normal to the ab plane, with a harmonic mean of 1.21. Their density-of-states mass, with all bands and valleys, is 9.69 mₑ. Two bands meet at the edge, to within 5 meV.", "A check of the slopes at some points suggests that the interpolation makes the electrons about 7% too light.", "The remaining notes are on the crystal's structure and ground state.", "The crystal's relaxation moved far from the starting structure."]}, "run_times": {"this_property": ["r²SCAN single point with band energies, 6 runs (24 atoms, 24 k-points): from 9 s (bands at 257 k-points) to 55 s (bands at 320 k-points) on 16 vCPUs, summing to 2.5 min.", "r²SCAN single point with band energies (24 atoms, 24 k-points, bands at 2 k-points): 15 s on 4 vCPUs (Intel Xeon).", "BoltzTraP2, band interpolation and Boltzmann transport (24 atoms, 5 bands, 792 irreducible k-points): 16 s on 4 vCPUs (AMD EPYC).", "Together these used 42 vCPU-minutes."]}}